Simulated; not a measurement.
{"formula": "La2YMg", "space_group": "P4/mmm", "property": "altermagnetism and spin splitting", "method": {"name": "r²SCAN", "program": "dft", "known_error": "Its classing of a given order agreed with a second analysis for all 137 antiferromagnets in our tests, so it is as sure as the calculated order and structure."}, "notes": ["The remaining notes are on the crystal's structure and ground state.", "r²SCAN can give a metal moments that are too large, or that the real one lacks, and can choose the wrong order."], "caution": "The crystal's structure or ground state is in some doubt; see the notes after the results.", "values": {"is_altermagnet": false, "largest_spin_moment_within_a_sphere_μB": 0.28}, "structure": {"cell": {"a": 3.902, "c": 8.958}, "sites": [["La", "2g", 0, 0, 0.2702], ["Y", "1c", 0.5, 0.5, 0], ["Mg", "1d", 0.5, 0.5, 0.5]], "relaxed_in": "r²SCAN", "starting_structure": "a calculated one from the Alexandria database"}, "ground_state": {"method": "r²SCAN", "program": "dft", "energy_above_hull_meV_per_atom": 35, "magnetic_order": "antiferromagnetic"}, "notes_on_the_results": {"notes": ["In the calculated order, spins are parallel out to 3.90 Å, and opposed in half of the La–La pairs at 4.12 Å and in all at 4.84 Å. The real crystal's pattern can be another.", "It isn't an altermagnet, since a translation takes one spin's atoms to the other's, which makes the two spins' bands the same at every k-point. None of the orders that were searched is one.", "The remaining notes are on the crystal's structure and ground state.", "Another structure of this formula, one from Alexandria in space group I4/mmm, lies 19 meV per atom below the crystal.", "In its magnetic order, a distortion shifts atoms by up to 0.02 Å, which is averaged out in the structure that is given."]}}